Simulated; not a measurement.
{"formula": "TlNpF5", "space_group": "Immm", "property": "magnetic ground state among collinear orders", "method": {"name": "r²SCAN", "program": "dft", "known_error": "On compounds of Ce, Yb and the actinides in our tests, it told rightly whether a magnet has a net moment or is an antiferromagnet in 29 of 41, and gave moments to 30 of 43 that have no magnetic order."}, "notes": ["The moments are spins alone, and a site's is that within a sphere whose radius is about 0.4 of its atom's shortest bond.", "The values with spin–orbit coupling rest on a further run, with no atom moved and the spins started along c. All the others leave it out. A small change in an actinide's spin doesn't show that the coupling matters little.", "A partly filled 5f shell has several states in r²SCAN, and a calculation can end in one that is up to 0.1 eV per atom above the lowest, with another gap and another ranking of the magnetic orders.", "The moments on neptunium are the spins alone, without the orbital moment, which opposes the spin and is usually as large or larger. The real moments on neptunium, and their order, may be quite different, or they may vanish.", "r²SCAN puts the filled 5f levels of neptunium too high and the empty ones too low, so the real gap may be much wider than r²SCAN's, as it was by 1.5 to 2 eV in our tests of three dioxides.", "With spin–orbit coupling a gap in r²SCAN is usually too narrow, so it needn't be nearer the real one than the gap without."], "caution": "Some of these results are doubtful; see the notes after them.", "structure": {"cell": {"a": 4.542, "b": 7.771, "c": 9.639}, "sites": [["Tl", "2a", 0, 0, 0], ["Np", "2c", 0.5, 0.5, 0], ["F", "2d", 0.5, 0, 0.5], ["F", "4h", 0, 0.2762, 0.5], ["F", "4i", 0, 0, 0.2807]], "relaxed_in": "r²SCAN", "starting_structure": "a calculated one from the Alexandria database"}, "values": {"magnetic_order": "antiferromagnetic", "kind_of_order_is_decided_in_this_method": false, "net_moment_μB_per_formula_unit": 0.0, "site_moments_μB": {"Np": [2.53, -2.53]}, "with_spin_orbit": {"sizes_of_spin_moments_μB": {"Np": 2.41}}, "without_it_on_the_same_k_points": {"sizes_of_spin_moments_μB": {"Np": 2.53}}, "list_of_orders_from_another_structure_or_filling": [{"order": "the ground state's order (spins opposed in none of the Np–Np pairs at 4.56 Å and half at 6.57 Å)", "energy_meV_per_magnetic_atom": -494}, {"order": "spins opposed in all of the Np–Np pairs at 4.56 Å and half at 6.57 Å", "energy_meV_per_magnetic_atom": -150}, {"order": "spins opposed in none of the Np–Np pairs at 4.56 Å and all at 6.57 Å", "energy_meV_per_magnetic_atom": -0.1}, {"order": "parallel spins", "energy_meV_per_magnetic_atom": 0}]}, "ground_state": {"method": "r²SCAN", "program": "dft", "energy_above_hull_meV_per_atom": 102}, "notes_on_the_results": {"notes": ["By their coarse meshes of k-points, the list's energies can be several meV off.", "The runs in the list of orders had another structure, spin state or filling of the orbitals than the ground state, so their energies don't measure the coupling of its spins.", "The crystal lies 102 meV per atom above another structure of this formula, one built by analogy with a form of TlThF₅, in space group P2_1/c.", "Spins are parallel out to 4.54 Å, and opposed in half of the Np–Np pairs at 6.59 Å and in all at 7.77 Å. The spins form alternating (011) layers, 6.0 Å apart. The pairs that F bridges at over 140° are Np–F–Np at 4.54 Å (180°), all parallel.", "This is the lowest state found from five collinear starts. The list's distances and energies, per Np, are from rougher runs with fewer k-points, on the structure relaxed from parallel spins. With the two compared states relaxed and with the full k-points, this state lies 503 meV per Np below parallel spins. The list leaves out the state without moments, which lies at +1760.", "Its orders lie further apart than couplings of spins could put them, mostly by their fillings of the 5f orbitals, so the order is in doubt."]}}